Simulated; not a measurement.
{"formula": "Fr2KYbF6", "space_group": "Fm-3m", "property": "refractive index and optical absorption", "method": {"name": "r²SCAN by independent particles, moved to HSE06's gap, without excitons, local fields, phonons or spin–orbit coupling", "program": "dft", "known_error": "We have no test on compounds of ytterbium, and in our tests on 54 other crystals with direct gaps over 1.2 eV, it missed the refractive index measured below the gap by 3% on average."}, "notes": ["Spin–orbit coupling, which is left out, splits a partly filled f shell, and may change the gap and this spectrum markedly.", "The onsets share the error of HSE06's gap. We have no test on such magnets, and in our tests on 44 magnetic insulators of 3d metals HSE06 missed the measured gap by 0.7 eV on average.", "The remaining notes are on the crystal's structure and ground state.", "Nearly all the compounds of Fr from which the hull is built are copies of like elements' compounds, so a missing competing phase is likelier than usual.", "r²SCAN binds trivalent Yb too weakly, by about 0.6 eV for each Yb atom beyond its usual error, and divalent YbCl₂ by 0.4, in our tests against measurement. It also puts Yb's filled 4f levels too high, which narrows the gap of a compound of divalent Yb or closes it.", "Beside the open 4f shell of trivalent Ce, Eu or Yb, the gap in r²SCAN usually opens at the 4f levels, and was 4 to 8 times too narrow in our tests on five oxides.", "With spin–orbit coupling a gap in r²SCAN is usually too narrow, so it needn't be nearer the real one than the gap without.", "r²SCAN can choose the wrong magnetic order, or give one to a crystal that really has none."], "caution": "Some of these results are doubtful; see the notes after them.", "structure": {"cell": {"a": 9.452}, "sites": [["Fr", "8c", 0.25, 0.25, 0.25], ["K", "4a", 0, 0, 0], ["Yb", "4b", 0.5, 0.5, 0.5], ["F", "24e", 0.2735, 0, 0]], "relaxed_in": "r²SCAN", "starting_structure": "a guess, made by putting other elements into another crystal's structure, with its cell estimated from like compounds, by learned potentials and a fit to DFT's volumes"}, "values": {"refractive_index_at_long_wavelengths": 1.43, "electronic_permittivity": 2.05, "refractive_index_at_589_nm": 1.44, "abbe_number": 150, "onset_of_direct_absorption_at_1_per_μm_eV": 9.01, "onset_above_band_gap_eV": 2.23, "onset_of_direct_absorption_at_10_per_μm_eV": 10.26, "direct_absorption_at_589_nm_per_μm": 0, "efficiency_of_an_ideal_solar_cell_0.5_μm_thick_by_direct_absorption_percent": 0.0}, "ground_state": {"method": "r²SCAN", "program": "dft", "energy_above_hull_meV_per_atom": 0, "magnetic_order": "ferromagnetic", "kind_of_order_is_decided_in_this_method": false}, "notes_on_the_results": {"notes": ["The shift to HSE06's gap, of 5.56 eV, is probably set by d or f levels. It would then be false for the other transitions, and this spectrum far from the real one.", "Every transition is moved up by 5.56 eV, which makes the least direct gap 6.79 eV, as in HSE06. That is also its band gap, to within 0.02 eV.", "The transition across r²SCAN's least direct gap, at L, is forbidden or nearly so: its Kane energy 2|p|²/m is under 0.01 eV. No transition at that point up to 3.0 eV higher has a mean Kane energy of 1 eV.", "Direct absorption that is under 1 per μm, but can still matter in a thick piece, begins at the least direct gap of 6.79 eV.", "Some polarisation reaches 1 per μm at 9.00 eV, and each has done so by 9.56 eV. But they don't all reach it at once until 10.22 eV.", "Up to 14 eV, the mean ε₂, smoothed by 0.1 eV, has a peak of 0.27 at 10.4 eV.", "The shift exceeds the gap that it corrects, so the strength of the absorption near the edge is uncertain. Where that absorption is strong, the index is uncertain too, even at long wavelengths. In a magnet one shift for all transitions is crude, and those within an ion's own shell, which colour many such crystals, are missing. Its magnetic order, with its orbitals, has less symmetry than the given structure, and so adds to any difference between polarisations. Domains, or warmth, would average that part out. r²SCAN misplaces the f levels of Yb, so the transitions from or to them are unreliable.", "The remaining notes are on the crystal's structure and ground state.", "The magnetic order is undecided, since the lowest states are too close to rank with confidence.", "A distortion to a lower symmetry shifts atoms by up to 0.02 Å, which is averaged out in the structure that is given."]}, "run_times": {"this_property": ["HSE06 single point with band energies (10 atoms, 3×3×3 k-mesh, bands at 3 k-points, spin-polarised): 2.5 min on 16 vCPUs (Intel Xeon).", "r²SCAN single point with independent-particle optics, 2 runs (10 atoms, 6×6×6 k-mesh, spin-polarised): 58 s (1 k-point for the optics, 20 empty bands) and 6.0 min (46 empty bands, k·p interpolation between the k-points) on 4 vCPUs (AMD EPYC).", "Together these used 68 vCPU-minutes."]}}